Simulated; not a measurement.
{"formula": "Ba4Zr3TiO12", "space_group": "I4mm", "property": "surface energy and band edges", "of": {"face": "(1 0 1)", "terminations": ["half a plane of O, with Ba2ZrTiO2 at 1.42 Å beneath it as cut", "half a plane of O, with Ba2Zr2O2 at 1.51 Å, 4 O at 2.98 Å and Ba2ZrTiO2 at 4.45 Å beneath it as cut"]}, "method": {"name": "r²SCAN on a slab", "program": "dft"}, "notes": ["Those differ slightly, which adds to the error of any difference between the runs, and can by itself fail a check.", "The cut leaves half of one plane on each side, and a face that ends in a whole plane can have very different values.", "The cut breaks 24.6 Ba–O (2.91 to 2.96 Å), 6.1 Zr–O (2.08 to 2.23 Å) and 2.0 Ti–O (2.01 Å) bonds per nm², for the two new faces together.", "The slab's two sides differ, so its energy and stress are their means, and any pair of numbers is in the order of the terminations.", "The slab is bare and stoichiometric. A learned potential (PET-OMat) chose its cut.", "The remaining notes are on the crystal's structure and ground state.", "In a wide-gap oxide of Ti, V, Nb, Ta, Mo or W, the gap in r²SCAN is typically 0 to 15% below the measured edge of absorption, by our tests."], "caution": "Some of these results are doubtful; see the notes after them.", "values": {"mean_surface_energy_J_per_m2": null, "ionisation_energy_eV": null, "electron_affinity_eV": null}, "structure": {"cell": {"a": 8.302, "c": 8.323}, "sites": [["Ba", "8c", 0.2495, 0.2495, 0], ["Zr", "2a", 0, 0, 0.2465], ["Zr", "4b", 0, 0.5, 0.2521], ["Ti", "2a", 0, 0, 0.7446], ["O", "2a", 0, 0, -0.0012], ["O", "2a", 0, 0, 0.5141], ["O", "4b", 0, 0.5, 0.0032], ["O", "8d", 0.2421, 0, 0.7533], ["O", "8d", 0.25, 0, 0.2558]], "relaxed_in": "r²SCAN", "starting_structure": "an ordered model of a disordered alloy, made by putting other elements into a structure from the Materials Project or the Crystallography Open Database and relaxing it with the learned potential PET-OMat", "slab": {"atoms": 60, "thickness_A": 17.6, "surface_cell": {"a": 7.2, "b": 7.2, "gamma": 70.5}}}, "ground_state": {"method": "r²SCAN", "program": "dft", "energy_above_hull_meV_per_atom": 10, "magnetic_order": "none"}, "notes_on_the_results": {"notes": ["As cut, the slab has an electric field inside, from a polar cut or from charge that passes between its sides, and it wasn't relaxed. Another termination of this face needn't have one. Such a field tilts a slab's levels, and makes its energy depend on its thickness. So its figures are unreliable, and none is given as a value."], "on_the_method": {"known_error": "None applies, since it gives no value."}}, "run_times": {"this_property": ["The learned potential PET-OMat, first guess at the structure, which DFT may not use (20 atoms): 8 s on 4 vCPUs (AMD EPYC).", "The learned potential PET-OMat, screening and relaxations of candidate slabs, 5 runs (at most 128 atoms): from 66 s (1 face) to 6.8 min (13 faces) on 16 vCPUs (AMD EPYC), summing to 13 min.", "r²SCAN single point, 18 runs: from 16 s (40 atoms, 9 k-points, cell with vacuum) to 8.3 min (120 atoms, 40 k-points, cell with vacuum) on 16 vCPUs (AMD EPYC), summing to 24 min.", "r²SCAN single point, 6 runs: from 11 s (20 atoms, 45 k-points) to 26 s (20 atoms, 48 k-points) on 4 vCPUs (AMD EPYC), summing to 93 s.", "r²SCAN relaxation in a fixed cell, 4 runs (cell with vacuum): from 33 s (40 atoms, 9 k-points, 7 steps) to 74 s (100 atoms, 4 k-points, 9 steps) on 16 vCPUs (AMD EPYC), summing to 3.5 min.", "r²SCAN single point with band energies, 2 runs (9 k-points, cell with vacuum): 47 s (60 atoms, bands at 20 k-points) and 1.9 min (100 atoms, bands at 16 k-points) on 16 vCPUs (AMD EPYC).", "r²SCAN single point with band energies (20 atoms, 3×3×3 k-mesh, bands at 1 k-point): 9 s on 4 vCPUs (AMD EPYC).", "HSE06 single point with band energies (20 atoms, 3×3×3 k-mesh, bands at 1 k-point): 34 s on 16 vCPUs (AMD EPYC).", "HSE06 single point, 2 runs (4 k-points, cell with vacuum): 7.6 min (40 atoms) and 16 min (60 atoms) on 16 vCPUs (AMD EPYC).", "r²SCAN single point, 2 runs (100 atoms, cell with vacuum): 1.7 min (9 k-points) and 5.8 min (49 k-points) on 16 vCPUs (AMD EPYC).", "Together these used 20 vCPU-hours.", "These runs were for 7 cuts of its faces together."]}}